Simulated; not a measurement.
{"formula": "La2TiO5", "space_group": "Pnma", "property": "quasiparticle band gap", "method": {"name": "G₀W₀ from r²SCAN with the DFT code's correction for the incomplete basis and the self-energy's off-diagonal terms, without phonons or spin–orbit coupling, but for the values that name the coupling", "program": "The DFT code, with the basis correction and the off-diagonal terms from", "known_error": "In our tests on 28 compounds of Ti, V or Cr, G₀W₀ from r²SCAN with the basis correction and the self-energy's diagonal alone missed 9 measured band gaps by 0.3 eV on average (by 6% in the median) and by 0.9 at worst, and was too wide in 7 and too narrow in 2. It lay from 0.27 eV below to 2.61 eV above the 19 measured optical gaps, which excitons can lower, and differed from them by 32% in the median. Spin–orbit coupling was included in 24 of those tests."}, "notes": ["For the gap with spin–orbit coupling, each band edge is moved as the coupling moves it in r²SCAN.", "Excitons absorb light below this gap: by some tens of meV in a covalent semiconductor, by up to several tenths of an eV in an oxide, and by 1 to 4 eV where molecular ions or separate groups, such as NO₂⁻ or VO₄³⁻, hold them.", "Coordinates of k are in the reciprocal axes of the conventional cell."], "structure": {"cell": {"a": 11.038, "b": 3.929, "c": 11.431}, "sites": [["La", "4c", 0.096, 0.25, 0.2157], ["La", "4c", 0.1364, 0.25, 0.5608], ["Ti", "4c", 0.1935, 0.25, 0.8722], ["O", "4c", 0.0385, 0.25, 0.8299], ["O", "4c", 0.2264, 0.25, 0.0337], ["O", "4c", 0.2618, 0.25, 0.3758], ["O", "4c", 0.2811, 0.25, 0.7298], ["O", "4c", 0.4915, 0.25, 0.102]], "relaxed_in": "r²SCAN", "starting_structure": "a measured one from the Crystallography Open Database"}, "values": {"band_gap_eV": 5.41, "gap_type": "indirect", "valence_top_at": "near k = (0.33, 0.33, 0)", "conduction_bottom_at": "Γ", "least_direct_gap_eV": 5.56, "least_direct_gap_at": "Γ", "numerical_error_eV": 0.26, "quasiparticle_weight_at_valence_top": 0.75, "quasiparticle_weight_at_conduction_bottom": 0.75, "gap_between_the_same_states_in_r²SCAN_eV": 3.84, "gap_between_the_same_states_with_bare_exchange_eV": 16.5, "band_gap_with_spin_orbit_eV": 5.4, "least_direct_gap_with_spin_orbit_eV": 5.56}, "ground_state": {"method": "r²SCAN", "program": "dft", "energy_above_hull_meV_per_atom": 0, "band_gap_eV": 3.84, "magnetic_order": "none"}, "notes_on_the_results": {"notes": ["On 12 k-points, with the screening and the empty bands cut off at 100 eV, G₀W₀'s gap is an unconverged 5.54 eV between the two states that form the edges with the basis correction, but before the bands mix. Extrapolating the mesh, from 4 and 12 points, changes that by 0.00 eV. The DFT code's own correction for the incomplete basis, taken from two further runs on that finer mesh, one without it and one with it and with the program's own choice of bands and screening cutoff, changes it by −0.10 eV. The self-energy's off-diagonal terms, which let the bands mix, are from one more run on that mesh, with more bands, and change the gap by −0.03 eV. An edge lies between the mesh's points, where the correction is interpolated. The numerical error is about ±0.26 eV, mostly from the basis. The basis's share of that error isn't measured for this crystal, but is taken as 40% of the correction, and at least 0.25 eV. That of the mixing is taken as 1% of the gap.", "r²SCAN can mix the empty f levels of La with the d levels, which the off-diagonal terms can undo.", "The weights Z, the gaps between the same states and any remark on the bands' order are for the states before they mix.", "The compact d and f levels of La and Ti converge very slowly with the basis in GW, so where they form a band edge, the gap rests on the DFT code's correction for that basis, and may be off by a few tenths of an eV. Its accuracy isn't established for Ti, where the error may be larger.", "Spin–orbit coupling changes r²SCAN's gap by under 0.02 eV.", "The quasiparticle equation is linearised, but for the off-diagonal terms' effect, which is the difference between its roots with and without them. The weights Z are from the runs without the basis correction.", "The DFT code gives the quasiparticle levels and their correction for the basis, and our own scripts extrapolate them in k-points and interpolate them onto a denser mesh of k-points."]}, "run_times": {"this_property": ["G₀W₀@r²SCAN quasiparticle energies with their ground state (32 atoms, 4 k-points, 1,254 bands, 100 eV screening cutoff): 96 s on 4 vCPUs (AMD EPYC).", "G₀W₀@r²SCAN quasiparticle energies with their ground state (32 atoms, 12 k-points, 1,254 bands, 100 eV screening cutoff): 3.0 min on 16 vCPUs (AMD EPYC).", "r²SCAN single point with band energies, 2 runs (32 atoms, 20 k-points): 21 s (bands at 2 k-points) and 23 s (bands at 4 k-points) on 4 vCPUs (AMD EPYC).", "G₀W₀@r²SCAN quasiparticle energies without the basis correction, with their ground state (32 atoms, 12 k-points, 1,254 bands, 100 eV screening cutoff): 4.5 min on 4 vCPUs (Intel Xeon).", "G₀W₀@r²SCAN quasiparticle energies with the basis correction, with their ground state (32 atoms, 12 k-points, 879 bands, 101 eV screening cutoff): 5.8 min on 4 vCPUs (Intel Xeon).", "G₀W₀@r²SCAN quasiparticle energies with the basis correction and off-diagonal terms, with their ground state (32 atoms, 12 k-points, 1,085 bands, 101 eV screening cutoff): 69 min on 4 vCPUs (Intel Xeon).", "r²SCAN+SOC single point with band energies (32 atoms, 20 k-points, with a search for the band edges over many further k-points): 53 s on 16 vCPUs (AMD EPYC).", "Together these used 6.5 vCPU-hours."]}}